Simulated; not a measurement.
{"formula": "NpO3", "space_group": "I4/mcm", "property": "relaxed structure and formation energy", "method": {"name": "r²SCAN+U (U = 1 eV on Np)", "program": "dft", "known_error": "On 18 oxides and halides of Np and Pu in our tests, each left out of the fit of its elements' energies, it missed measured formation enthalpies by 0.04 eV per atom on average, but, partly against estimated enthalpies, it put some halides 0.05 to 0.27 too low."}, "notes": ["A learned potential took the relaxation's first steps, and DFT finished it. No distortion of lower symmetry was looked for, except any that an order of spins or orbitals brings, so the crystal may be unstable against one.", "The values with spin–orbit coupling rest on a further run, with no atom moved and the spins started along c. All the others leave it out.", "The hull is built from a list of measured and predicted phases of these elements, in the same method. Most of those were relaxed by a learned potential and then loosely by DFT, which in a few left the potential's cell as it was.", "The energies of the metals with a U, and of O₂, F₂ and Cl₂, each have a shift that is fitted to measured formation enthalpies.", "A label such as O1 counts that element's sites, in the structure's order.", "The formation energy is relative to Np's fitted energy and O₂'s fitted energy.", "The moments on neptunium are the spins alone, without the orbital moment, which opposes the spin and is usually as large or larger. The real moments on neptunium, and their order, may be quite different, or they may vanish.", "Neptunium has no stable isotope, so this crystal is radioactive.", "The formation energy isn't corrected for spin–orbit coupling.", "In our tests on NpO₂ and PuO₂, the gap in r²SCAN+U was 0.9 to 1.4 eV too narrow (against the measured gaps in McCleskey et al., J. Appl. Phys. 113, 013515, 2013).", "With spin–orbit coupling a gap in r²SCAN+U is usually too narrow, so it needn't be nearer the real one than the gap without.", "r²SCAN+U can choose the wrong magnetic order, or give one to a crystal that really has none."], "caution": "Some of these results are doubtful; see the notes after them.", "structure": {"cell": {"a": 5.908, "c": 8.252}, "sites": [["Np", "4d", 0, 0.5, 0], ["O", "4b", 0, 0.5, 0.25], ["O", "8h", 0.2225, 0.7225, 0]], "relaxed_in": "r²SCAN+U (U = 1 eV on Np)", "before_relaxation": {"source": "a guess, made by putting other elements into another crystal's structure, and relaxing or resizing it with learned potentials", "space_group": "I4/mcm", "cell": {"a": 5.88, "c": 8.213}, "sites": [["Np", "4d", 0, 0.5, 0], ["O", "4b", 0, 0.5, 0.25], ["O", "8h", 0.2263, 0.7263, 0]]}}, "values": {"formation_energy_eV_per_atom": -2.846, "energy_above_hull_meV_per_atom": 0, "band_gap_eV": 2.18, "gap_is_direct": false, "least_direct_gap_eV": 2.22, "density_g_per_cm3": 6.57, "volume_Å3_per_atom": 18.0, "magnetic_order": "antiferromagnetic", "kind_of_order_is_decided_in_this_method": true, "net_moment_μB_per_formula_unit": 0.0, "band_gap_with_spin_orbit_eV": 1.39, "dimensions_of_bonding": 3, "is_polar": false, "nearest_neighbours_Å": {"Np–O": 1.86}, "neighbours": {"Np": "6 O (2 at 1.86, 2 at 2.06 and 2 at 2.32 Å) [NpO₆ octahedron, uneven bonds]", "O1": "2 Np at 2.06 Å (180° apart)", "O2": "2 Np at 1.86 and 2.32 Å (180° apart)"}, "lowest_mixture_of_other_formulas": [{"formula": "Np2O5", "space_group": "C2/c", "share_of_atoms": 0.875, "formation_energy_eV_per_atom": -3.232, "structure_is_from": "the Materials Project"}, {"formula": "O2", "share_of_atoms": 0.125}], "energy_above_that_mixture_meV_per_atom": -18}, "notes_on_the_results": {"notes": ["Through its 6 O, Np shares corners with 6 Np (Np–O–Np 180°).", "Another structure of this formula, one built by analogy with a form of UO₃, in space group Pm-3m, lies 40 meV per atom above the crystal.", "The relaxed crystal is itself among the listed phases, one built by analogy with a form of WO₃.", "Occupations of the f shells' natural orbitals, out of 1 for each spin, with U = 1 eV on Np: Np, majority 1.00, 0.52, 0.34, 0.23, 0.17, 0.15, 0.08 and minority 0.43, 0.24, 0.20, 0.13, 0.12, 0.08, 0.00. These 5f orbitals are found without spin–orbit coupling, which would mix them, so the real states are combinations of them.", "The electrons with a U may settle in several states, and this is the lowest that a search found in this cell.", "The band gap is indirect, from Γ to the zone-boundary point k = (0.5, 0.5, 0). The least direct gap lies at Γ. Here k is in the reciprocal axes of the conventional cell."]}, "run_times": {"relaxation_and_ground_state": ["The learned potential PET-OMat, first guess at the structure, which DFT may not use (8 atoms): 8 s on 4 vCPUs (AMD EPYC).", "r²SCAN+U single point, 18 runs: from 8 s (8 atoms, 75 k-points, light settings) to 1.7 min (32 atoms, 16 k-points, spin-polarised, light settings) on 4 vCPUs, summing to 11 min.", "r²SCAN+U search for the lowest filling of the orbitals, 2 runs (8 atoms, 16 k-points, spin-polarised, light settings): 7 to 8 s each on 4 vCPUs (AMD EPYC).", "r²SCAN+U relaxation (8 atoms, 75 k-points, spin-polarised, 7 steps): 48 s on 4 vCPUs (AMD EPYC).", "r²SCAN+U single point with band energies (8 atoms, 7×7×7 k-mesh, bands at 89 k-points, spin-polarised): 21 s on 16 vCPUs (AMD EPYC).", "r²SCAN+U single point with band energies, 2 runs (8 atoms, spin-polarised): 19 s (75 k-points, bands at 11 k-points) and 45 s (7×7×7 k-mesh, bands at 26 k-points) on 4 vCPUs (AMD EPYC).", "r²SCAN+U+SOC single point with band energies (8 atoms, 75 k-points, bands at 11 k-points): 63 s on 4 vCPUs (AMD EPYC).", "r²SCAN+U+SOC single point with band energies (8 atoms, 75 k-points, with a search for the band edges over many further k-points): 35 s on 16 vCPUs (AMD EPYC).", "Together these used 73 vCPU-minutes."]}}